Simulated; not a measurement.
{"formula": "Sr2PtZn4Ge3", "space_group": "P-4m2", "property": "relaxed structure and formation energy", "method": {"name": "r²SCAN", "program": "dft", "known_error": "On alloys and other crystals with few anions or none in our tests, it missed measured formation enthalpies by 0.05 eV per atom and volumes by 1.5% on average. Its competing phases and elements may have used any of our builds. Put on one zero, their energies agreed within 0.13 meV per atom in nine of ten, but about one magnetic run in fifty ended in another state."}, "notes": ["A learned potential took the relaxation's first steps, and DFT finished it. No distortion of lower symmetry was looked for, except any that an order of spins or orbitals brings, so the crystal may be unstable against one.", "The values with spin–orbit coupling rest on a further run, with no atom moved. All the others leave it out.", "The hull is built from a list of measured and predicted phases of these elements, in the same method. Most of those were relaxed by a learned potential and then loosely by DFT, which in a few left the potential's cell as it was.", "In our tests the cohesive energies of 22 transition metals missed by 0.4 eV per atom on average, and a compound carries its elements' errors in proportion.", "The states at the Fermi level are averaged over about 0.1 eV.", "A label such as Zn1 counts that element's sites, in the structure's order.", "The formation energy is relative to fcc Sr (ferromagnetic in r²SCAN, unlike the real metal; the moments lower that metal by about 8 meV per Sr atom), fcc Pt, hcp Zn and diamond Ge.", "Our list of phases has no other structure of this formula, so none was compared."], "structure": {"cell": {"a": 4.341, "c": 10.555}, "sites": [["Sr", "2g", 0, 0.5, 0.2442], ["Pt", "1a", 0, 0, 0], ["Zn", "1c", 0.5, 0.5, 0.5], ["Zn", "1d", 0, 0, 0.5], ["Zn", "2g", 0, 0.5, 0.8727], ["Ge", "1b", 0.5, 0.5, 0], ["Ge", "2g", 0, 0.5, 0.6354]], "relaxed_in": "r²SCAN", "before_relaxation": {"source": "a calculated one from the Alexandria database", "space_group": "P-4m2", "cell": {"a": 4.391, "c": 10.64}, "sites": [["Sr", "2g", 0, 0.5, 0.2455], ["Pt", "1a", 0, 0, 0], ["Zn", "1c", 0.5, 0.5, 0.5], ["Zn", "1d", 0, 0, 0.5], ["Zn", "2g", 0, 0.5, 0.8728], ["Ge", "1b", 0.5, 0.5, 0], ["Ge", "2g", 0, 0.5, 0.6351]]}}, "values": {"formation_energy_eV_per_atom": -0.488, "energy_above_hull_meV_per_atom": 61, "cohesive_energy_eV_per_atom": 3.17, "band_gap_eV": 0.0, "states_at_fermi_level_per_eV_per_atom": 0.36, "unenhanced_sommerfeld_coefficient_mJ_per_K2_per_mol_of_atoms": 0.84, "density_g_per_cm3": 7.09, "volume_Å3_per_atom": 19.89, "magnetic_order": "none", "formation_energy_with_spin_orbit_eV_per_atom": -0.479, "band_gap_with_spin_orbit_eV": 0.0, "states_at_fermi_level_with_spin_orbit_per_eV_per_atom": 0.36, "dimensions_of_bonding": 3, "is_polar": false, "nearest_neighbours_Å": {"Zn–Ge": 2.51, "Pt–Zn": 2.55, "Sr–Zn": 3.31}, "neighbours": {"Sr": "8 Zn (4 at 3.31 and 4 at 3.46 Å), 6 Ge (4 at 3.32 and 2 at 3.37 Å) and 2 Pt at 3.37 Å", "Pt": "4 Zn at 2.55 Å, 4 Ge at 3.07 Å and 4 Sr at 3.37 Å [distorted cuboctahedron]", "Zn1 and Zn2": "4 Ge at 2.60 Å, 4 Zn at 3.07 Å and 4 Sr at 3.46 Å", "Zn3": "3 Ge (1 at 2.51 and 2 at 2.55 Å), 2 Pt at 2.55 Å and 4 Sr at 3.31 Å", "Ge1": "4 Zn at 2.55 Å, 4 Pt at 3.07 Å and 4 Sr at 3.37 Å [distorted cuboctahedron]", "Ge2": "5 Zn (1 at 2.51 and 4 at 2.60 Å) and 4 Sr at 3.32 Å"}, "lowest_mixture_of_other_formulas": [{"formula": "SrZnGe", "space_group": "P6_3/mmc", "share_of_atoms": 0.4, "formation_energy_eV_per_atom": -0.63, "structure_is_by_analogy": true}, {"formula": "PtZn3", "space_group": "I4/mmm", "share_of_atoms": 0.267, "formation_energy_eV_per_atom": -0.441, "structure_is_from": "the Materials Project"}, {"formula": "SrPtGe3", "space_group": "I4mm", "share_of_atoms": 0.167, "formation_energy_eV_per_atom": -0.657, "structure_is_from": "the Materials Project"}, {"formula": "SrZn2Ge2", "space_group": "I4/mmm", "share_of_atoms": 0.167, "formation_energy_eV_per_atom": -0.42, "structure_is_from": "the Materials Project"}], "energy_above_that_mixture_meV_per_atom": 61}, "notes_on_the_results": {"notes": ["No lower state came from starting with parallel spins."]}, "run_times": {"relaxation_and_ground_state": ["The learned potential PET-MAD, first guess at the structure, which DFT may not use (10 atoms): 13 s on 4 vCPUs (AMD EPYC).", "r²SCAN single point, 5 runs (10 atoms): from 12 s (192 k-points, light settings) to 27 s (192 k-points, spin-polarised, light settings) on 4 vCPUs (AMD EPYC), summing to 1.7 min.", "r²SCAN relaxation (10 atoms, 196 k-points, 6 steps): 13 s on 16 vCPUs (AMD EPYC).", "r²SCAN single point with band energies (10 atoms, 256 k-points, bands at 115 k-points): 15 s on 16 vCPUs (AMD EPYC).", "r²SCAN single point with density of states (10 atoms, 147 k-points, 1,176-point k-mesh for the density of states): 16 s on 16 vCPUs (AMD EPYC).", "r²SCAN+SOC single point with density of states (10 atoms, 147 k-points, 1,176-point k-mesh for the density of states): 28 s on 16 vCPUs (AMD EPYC).", "Together these used 27 vCPU-minutes."]}}